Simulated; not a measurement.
{"site": "a vacancy of O", "place": "1.2 Å into the amorphous SiO₂ from interface 2, the C face, (000-1), of 4H-SiC under SiO₂", "stack": "SiO₂ on the polar faces of 4H-SiC", "model": "The clean cell has 282 atoms and is 11.1 × 11.1 Å in the plane. It repeats 15 Å of 4H-SiC and 11 Å of amorphous SiO₂, with no vacuum. In the plane the 4H-SiC has r²SCAN's lattice constant (a = 3.078 Å). The film is one small, fully bonded network of about 2.2 g/cm³, which stands in for the glass. Interface 1 has 11 Si–O bonds to the film, with one C adatom on three Si. Interface 2 has eight C–Si and three C–O bonds to the film. The cell is one of 48 networks that were annealed by switching bonds under a model of springs, with eight H atoms on chosen sorts of site. The learned potential PET-MAD relaxed the lowest, and r²SCAN chose among eight for a low energy, a clean gap, a small field in the channel and a usual density. The cell was aged until 47 anneals and pushes with PET-MAD proposed nothing that r²SCAN put 0.01 eV lower. r²SCAN then relaxed its atoms and its period. A real interface has many local structures, and this is only one.", "method": "Plane-wave PAW DFT in our DFT code, with waves that fade out about a cutoff of 510 eV and end at 561, the one k-point (¼, ¼, ¼) and 0.01 eV of Gaussian smearing. A model of springs sketched routes for this step, with its possible partners and the sides from which they meet. PET-MAD and another learned potential followed those, and proposed 3 routes. The meta-GGA r²SCAN took a single point at each one's top, and relaxed the ends of each, with all atoms free in a fixed lattice. It ran a climbing-image nudged elastic band of five inner images on 1 of them. The screened hybrid HSE06 then relaxed that route's ends and band again. The values in the double range-separated hybrid HISS are single points on HSE06's structures. The values in r²SCAN+rVV10 and the GGA RPBE are single points on r²SCAN's structures. The periodic images of each stage's fitted dipole are removed by this study's own model of layered dielectrics. Every functional's start, top and end were solved with a search for lower electronic states. This is one step at one site of one model, and another mechanism can be lower. The energies have no vibrations, tunnelling or temperature.", "known_errors": "Against 10 measured activation energies of H₂'s reaction with dangling bonds and of the H's loss, with zero-point terms, HSE06 was 0.35 eV off on average (16% of their size). That missed our marks, but beat predicting no change between like cases. The others' mean misses were: HISS 0.36 eV (17%), r²SCAN 0.39 eV (18%). At the Si and Ge of a channel, its barriers counted from H₂ in the gas were on average 0.33 eV too low (21%), and its energies to free an H atom 0.48 eV too high (18%). Some of the measured barriers count from H₂ dissolved in the oxide, which could move that first error by 0.1 eV (6%) either way. Those are all in Si, SiGe, SiC or SiO₂, and no other material's, passivant's or step's energy was checked. In 162 cases drawn at random, a wider search from another seed found a top over 0.1 eV lower in r²SCAN for 11, by up to 1.05 eV (65% of its barrier). In 124 cases, VASP's r²SCAN barrier on the same structures differed by 0.01 eV on average (0.9%). A site alone was relaxed once from the clean stack's structure, with no search for lower forms. ", "notes": ["The path was begun for the named step, so a more direct one between these ends can be much lower.", "In HSE06 and r²SCAN the step between the relaxed ends differs from its name, as Si196–Si204 is parted at both ends."], "conventions": "The reaction energy is the end's less the start's. Each is this route's own local minimum, with the reactants or the products side by side, and their lowest form can lie well under it. Atoms keep their numbers in the clean stack, but for added ones and the site's own H, which follow those, and z runs across the layers. Each near atom is given in one periodic image, so a bond may cross the cell's edge. An IAO charge is an atom's charge in our DFT code's intrinsic atomic orbitals.", "bonds_in_HSE06": {"broken": ["H283–H284"], "formed": ["Si196–H284", "Si204–H283"]}, "barrier_eV": {"HSE06": 0.81, "HISS": 0.8, "r²SCAN": 0.82, "r²SCAN+rVV10": 0.83, "RPBE": 1.1}, "reverse_barrier_eV": {"HSE06": 2.85, "HISS": 3.11, "r²SCAN": 2.84, "r²SCAN+rVV10": 2.81, "RPBE": 2.53}, "reaction_energy_eV": {"HSE06": -2.04, "HISS": -2.31, "r²SCAN": -2.01, "r²SCAN+rVV10": -1.98, "RPBE": -1.43}, "eV over the neutral site alone and H₂ in the gas": {"start": {"HSE06": 0.01, "HISS": -0.01, "r²SCAN": -0.02, "r²SCAN+rVV10": -0.12, "RPBE": 0.12}, "top": {"HSE06": 0.82, "HISS": 0.79, "r²SCAN": 0.8, "r²SCAN+rVV10": 0.71, "RPBE": 1.22}, "end": {"HSE06": -2.03, "HISS": -2.32, "r²SCAN": -2.04, "r²SCAN+rVV10": -2.1, "RPBE": -1.3}}, "agreement_of_the_functionals": {"spread_of_the_barrier": "0.30 eV, or 37% of HSE06's barrier", "all_give_the_reaction_energy_one_sign": true}, "paths": {"HSE06": {"distance_along_it_angstrom": [0.0, 0.87, 2.04, 2.94, 4.2, 5.15, 6.68], "uncorrected_energy_eV": [0.0, 0.03, 0.07, 0.12, 0.34, 0.81, -2.04], "lengths_angstrom": {"Si196–Si204": [2.67, 2.66, 2.66, 2.67, 2.68, 2.88, 3.42], "Si196–H284": [3.05, 2.99, 2.93, 2.98, 2.87, 2.3, 1.45], "Si204–H283": [3.81, 3.65, 3.26, 2.89, 2.25, 1.74, 1.45], "H283–H284": [0.75, 0.74, 0.74, 0.74, 0.76, 0.88, 2.0]}}, "r²SCAN": {"distance_along_it_angstrom": [0.0, 1.09, 1.95, 3.03, 3.66, 5.11, 6.67], "uncorrected_energy_eV": [0.0, 0.02, 0.05, 0.12, 0.19, 0.82, -2.01], "lengths_angstrom": {"Si196–Si204": [2.67, 2.66, 2.66, 2.66, 2.66, 2.87, 3.42], "Si196–H284": [3.03, 3.18, 3.01, 2.99, 2.99, 2.3, 1.45], "Si204–H283": [3.78, 3.34, 3.22, 2.87, 2.58, 1.75, 1.45], "H283–H284": [0.74, 0.74, 0.74, 0.74, 0.75, 0.89, 2.03]}}}, "hydrogen's_vibrations_in_r²SCAN": {"moving_atoms_with_all_others_held": ["H283", "H284"], "harmonic_modes_per_cm": {"start": [118, 140, 204, 289, 306, 4393], "top": ["832i", 447, 979, 1024, 1685, 2399], "end": [762, 811, 892, 926, 2352, 2385], "H₂ in the gas": [4437]}, "zero_point_energy_to_add_eV": {"barrier": {"H": 0.067, "D": 0.048}, "top_over_H₂_in_the_gas": {"H": 0.13, "D": 0.09}, "reverse_barrier": {"H": -0.099, "D": -0.07}, "reaction_energy": {"H": 0.166, "D": 0.117}}}, "rates": {"about": "Estimates as (kT/h) exp(−barrier/kT), with any zero-point term above, and with no entropy or tunnelling. They are for atoms that already lie as at that end, so the supply of a reactant isn't in them. A barrier under 0.15 eV has none, nor has a path with no top between its ends, or an end that is held or that lies over a dip. The isotope ratio is from the harmonic partition functions of the modes above. An error of 0.1 eV is a factor of 18 at 125 °C, and of 6 at 400 °C.", "forward at 125 °C": {"log10_per_second": {"HSE06": 1.8, "HISS": 1.9, "r²SCAN": 1.7, "r²SCAN+rVV10": 1.6, "RPBE": -1.9}, "spread_in_decades": 3.8, "rate_over_that_with_D_for_every_moving_H": 1.5}, "forward at 400 °C": {"log10_per_second": {"HSE06": 6.6, "HISS": 6.7, "r²SCAN": 6.5, "r²SCAN+rVV10": 6.4, "RPBE": 4.4}, "spread_in_decades": 2.3, "rate_over_that_with_D_for_every_moving_H": 1.7}, "reverse at 125 °C": {"log10_per_second": {"HSE06": -21.9, "HISS": -25.2, "r²SCAN": -21.8, "r²SCAN+rVV10": -21.4, "RPBE": -17.9}, "spread_in_decades": 7.3, "rate_over_that_with_D_for_every_moving_H": 2.4}, "reverse at 400 °C": {"log10_per_second": {"HSE06": -7.4, "HISS": -9.4, "r²SCAN": -7.4, "r²SCAN+rVV10": -7.1, "RPBE": -5.1}, "spread_in_decades": 4.3, "rate_over_that_with_D_for_every_moving_H": 1.8}}, "electrons_in_HSE06": {"gap of 4H-SiC, eV": 3.13, "start": {"iao_charges": {"H283": 0.01, "H284": 0.0, "Si196": 1.18, "Si204": 1.24}}, "top": {"iao_charges": {"H283": 0.0, "H284": 0.1, "Si196": 0.98, "Si204": 1.41}, "localised orbitals over the valence edge of 4H-SiC": [{"eV": 0.73, "spin": "both", "filling": 1.0, "largest_shares": {"Si196": 0.28, "H284": 0.14, "C10": 0.12, "H283": 0.1}}]}, "end": {"iao_charges": {"H283": -0.14, "H284": -0.13, "Si196": 1.37, "Si204": 1.36}}}, "ends_in_HSE06": {"start": [{"atom": "H283", "bonds_angstrom": {"H284": 0.745}}, {"atom": "H284", "bonds_angstrom": {"H283": 0.745}}, {"atom": "Si196", "bonds_angstrom": {"O228": 1.655, "O249": 1.656, "C10": 1.888}, "bond_angles_degrees": [95.9, 103.7, 108.9]}, {"atom": "Si204", "bonds_angstrom": {"O233": 1.61, "O282": 1.678, "C15": 1.879}, "bond_angles_degrees": [99.3, 101.1, 117.4]}], "end": [{"atom": "H283", "bonds_angstrom": {"Si204": 1.454}}, {"atom": "H284", "bonds_angstrom": {"Si196": 1.45}}, {"atom": "Si196", "bonds_angstrom": {"H284": 1.45, "O249": 1.614, "O228": 1.628, "C10": 1.891}, "bond_angles_degrees": [100.6, 105.4, 108.8, 112.0, 112.2, 116.3]}, {"atom": "Si204", "bonds_angstrom": {"H283": 1.454, "O282": 1.613, "O233": 1.629, "C15": 1.897}, "bond_angles_degrees": [104.5, 104.9, 109.2, 110.3, 111.1, 116.0]}]}, "near_atoms_in_HSE06_angstrom": {"start": {"H284": [-1.56, -0.38, -2.06], "H283": [-1.14, -0.98, -1.91], "Si204": [-0.13, 1.31, 0.96], "Si196": [-1.98, -0.61, 0.95], "O271": [1.08, -1.43, 1.44], "O233": [-1.25, 2.24, 0.27], "O282": [1.27, 2.11, 0.5], "O261": [2.58, -1.41, -0.67], "C15": [0.06, 1.42, 2.82], "Si214": [2.16, -2.32, 0.59], "O249": [-2.26, -2.16, 0.45], "Si28": [-0.35, -0.28, 3.48], "O228": [-3.41, 0.01, 0.41], "C10": [-2.04, -0.73, 2.83], "H185": [3.05, 0.65, 1.81], "Si210": [-1.78, 3.26, -0.85], "H186": [-2.93, 2.23, 1.78], "H184": [-1.14, -3.72, 1.79], "O252": [-2.92, 2.48, -1.71], "Si198": [2.2, 3.37, 1.01], "Si30": [1.77, 1.9, 3.48], "Si29": [-1.17, 2.72, 3.38], "Si26": [-3.32, 0.49, 3.43], "O276": [-0.19, -2.99, -3.77], "Si195": [-3.64, -3.03, 0.71], "O254": [-2.55, 1.34, -3.93], "Si23": [-2.46, -2.47, 3.39], "O245": [-0.63, -0.14, -4.88], "Si209": [-4.92, 0.36, 0.87], "H189": [-2.58, -2.28, -4.2]}, "top, those over 0.1 Å from the start": {"H284": [0.0, 0.0, 0.0], "H283": [0.73, 0.39, -0.29], "Si204": [-0.02, 1.43, 0.89], "O233": [-1.25, 2.12, 0.14], "O282": [1.26, 2.38, 0.48], "O228": [-3.48, -0.08, 0.39], "Si198": [2.27, 3.52, 1.03]}, "end, those over 0.1 Å from the start": {"H284": [-1.05, -0.37, 0.09], "H283": [0.79, 0.42, 0.14], "Si204": [0.24, 1.58, 0.82], "Si196": [-2.19, -0.83, 0.85], "O233": [-1.2, 1.98, 0.17], "O282": [1.23, 2.79, 0.41], "C15": [0.14, 1.47, 2.71], "O249": [-2.4, -2.37, 0.42], "Si28": [-0.34, -0.23, 3.39], "O228": [-3.59, -0.18, 0.32], "C10": [-2.04, -0.73, 2.73], "Si210": [-1.78, 3.12, -0.82], "Si198": [2.36, 3.7, 1.06], "Si195": [-3.76, -3.2, 0.72], "Si209": [-5.02, 0.29, 0.88]}}, "run_times": ["r²SCAN relaxation in our DFT code (282 atoms): 48 s on 16 vCPUs (AMD EPYC).", "r²SCAN single point with a search for lower states in our DFT code, 5 runs (281 to 283 atoms): 100 to 425 s each on 16 vCPUs (AMD EPYC, AMD EPYC 9755, Intel Xeon).", "sketches of the reaction's routes from a model of springs: 5 s on 2 vCPUs (AMD EPYC).", "searches for saddles and their ends with a learned potential, and not DFT (283 atoms): 41 s on one shared H100.", "r²SCAN single point in our DFT code, 3 runs (283 atoms): 77 to 79 s each on 16 vCPUs (Intel Xeon).", "r²SCAN relaxation of a reaction's end in our DFT code, 7 runs (281 to 283 atoms): 56 to 455 s each on 16 vCPUs (AMD EPYC, Intel Xeon).", "search of the reaction's routes with the learned potential PET-MAD (283 atoms): 1,427 s on 16 vCPUs (AMD EPYC).", "r²SCAN elastic band in our DFT code (283 atoms): 4,961 s on 16 vCPUs (Intel Xeon).", "HSE06 relaxation in our DFT code (282 atoms): 221 s on 16 vCPUs (AMD EPYC).", "HSE06 single point with a search for lower states in our DFT code (282 atoms): 29 s on one H200.", "HSE06 relaxation of a reaction's end in our DFT code, 3 runs (281 to 283 atoms): 207 to 298 s each on 16 vCPUs (AMD EPYC).", "HSE06 elastic band in our DFT code (283 atoms): 2,049 s on 32 vCPUs (Intel Xeon).", "HSE06 single point with a search for lower states in our DFT code, 4 runs (281 to 283 atoms): 473 to 1,595 s each on 32 vCPUs (AMD EPYC, Intel Xeon).", "HISS single point with a search for lower states in our DFT code, 4 runs (281 to 283 atoms): 550 to 875 s each on 32 vCPUs (AMD EPYC, Intel Xeon).", "HISS single point with a search for lower states in our DFT code (282 atoms): 53 s on one H200.", "RPBE single point with a search for lower states in our DFT code, 5 runs (281 to 283 atoms): 73 to 130 s each on 16 vCPUs (AMD EPYC, AMD EPYC 9755).", "r²SCAN+rVV10 single point with a search for lower states in our DFT code, 5 runs (281 to 283 atoms): 80 to 295 s each on 16 vCPUs (AMD EPYC, AMD EPYC 9755, Intel Xeon).", "r²SCAN displacements of hydrogen in our DFT code, 3 runs (283 atoms): 329 to 606 s each on 16 vCPUs (AMD EPYC 9755, Intel Xeon, Intel Xeon 6975P-C)."]}